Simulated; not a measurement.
{"material": "Ta₅Sb₄ on Si(110)", "family": "metallic compounds on silicon and germanium", "design": {"semiconductor": "Si", "face": "(110)", "contact": "Ta5Sb4"}, "name": "Ta₅Sb₄ on Si(110)", "semiconductor": "Si", "semiconductor_face": "(110)", "contact": "Ta5Sb4", "contact_structure": "relaxed from COD 2008329", "contact_space_group": "I4/m", "spin": "none, so any magnetic order is left out", "terminating_element": null, "segregated_element": null, "method": "Periodic cells of alternating semiconductor and contact, each with two interfaces and its own orientation of the contact, which takes the strain. The learned potential PET-MAD chose each cell's endings and arrangement. Our DFT code then relaxed all but the semiconductor's middle in r²SCAN (PAW, 480 eV). A barrier joins r²SCAN's Fermi level to the bulk's HSE06 band edges through the electrostatic potential in that middle, with spin–orbit coupling in the valence edge. It and the interface energy are means of the cell's two interfaces. The interface energy is against the bulk semiconductor and the strained contact, whose strain energy is the learned potential's, at the chemical potentials given, which are in the middle of any range that is left free, and against the pure element for any added atoms. That with no reservoir has each cell at the potentials that favour it least, of those that the two crystals allow. A relaxation has settled once its forces are under 0.12 eV/Å and the next step promises under 0.03 eV, or once they are under 0.35 eV/Å and two steps have gained under 0.03 eV.", "check_against_measurements": {"summary": "This method failed its comparison with measurements on such contacts. Against published barriers of 12 compound contacts on Si and Ge, half of them sputtered nitrides and most with one reading, it was 0.30 eV off (root mean square). The difference between two contacts was 0.36 eV off, which is worse than the 0.26 eV of predicting none, and had the right sign in only 7 of 18 pairs that differ by 0.2 eV or more. Three of the nitrides, including the worst miss, had an amorphous layer at the interface, which the calculation lacks, but it fails without them too. SiGe and interface energies are unchecked. So these values are this method's, and aren't known to be a real contact's.", "properties": {}}, "notes": ["every interface is clean and at 0 K; the search lets the outer 3 to 4 Å of each crystal mix, which for a reactive metal can take up most or all of the contact, as that may be only 11 Å thick", "the search is short and can miss the lowest arrangement, and the barriers have no image lowering or band bending", "the k-mesh is shifted to leave out the zone's centre, so states at a band's very edge aren't sampled; a negative barrier means that the Fermi level lies in the band, and its size is rough", "VASP supplied the band edges' small steps from the k-mesh to the true extrema, and the spin–orbit shift"], "caution": "Some of these results are doubtful; see the notes after them.", "electron_barrier_eV": 0.49, "hole_barrier_eV": 0.63, "hse06_band_gap_eV": 1.12, "interface_energy_J_per_m2": 0.89, "interface_energy_with_no_reservoir_J_per_m2": 1.08, "values_are": "means over the cells", "cells_without_a_result": 0, "barrier_standard_error_eV": 0.14, "barrier_standard_error_is": "from the 0.14 eV by which such a contact's cells usually scatter", "chemical_potentials_against_the_elements_eV": {"Si": 0.0, "Ta": -0.19, "Sb": -0.23}, "cells": [{"contact_face": "(110)", "contact_strains_percent": [5.6, 1.6], "area_angstrom2": 83.7, "formula": "Sb24Si106Ta41", "electron_barrier_eV": 0.49, "hole_barrier_eV": 0.63, "interface_energy_J_per_m2": 0.89, "rough_electron_barriers_at_the_semiconductors_upper_and_lower_faces_from_the_field_in_its_middle_eV": [0.41, 0.57], "k_mesh": [4, 4, 1], "largest_force_eV_per_angstrom": 0.088, "relaxation_settled": true, "thickest_mixed_layer_angstrom": 2.5, "contact_atoms": 65, "contact_atoms_over_3.6_angstrom_from_the_semiconductors": 35, "structure_from_the_learned_potential": {"lattice_angstrom": [[7.693, 5.44, 0.0], [-7.693, 5.44, 0.0], [-2.904, 1.069, 41.394]], "species": ["Sb", "Sb", "Sb", "Ta", "Ta", "Sb", "Sb", "Ta", "Sb", "Ta", "Ta", "Ta", "Si", "Ta", "Ta", "Ta", "Ta", "Ta", "Si", "Si", "Si", "Ta", "Si", "Si", "Si", "Si", "Ta", "Si", "Si", "Si", "Si", "Si", "Si", "Si", "Si", "Si", "Si", "Si", "Si", "Si", "Si", "Si", "Si", "Si", "Si", "Si", "Si", "Si", "Si", "Si", "Si", "Si", "Si", "Si", "Si", "Si", "Si", "Si", "Si", "Si", "Si", "Si", "Si", "Si", "Si", "Si", "Si", "Si", "Si", "Si", "Si", "Si", "Si", "Si", "Si", "Si", "Si", "Si", "Si", "Si", "Si", "Si", "Si", "Si", "Si", "Si", "Si", "Si", "Si", "Si", "Si", "Si", "Si", "Si", "Si", "Si", "Si", "Si", "Si", "Si", "Si", "Si", "Si", "Si", "Si", "Si", "Si", "Si", "Si", "Si", "Si", "Si", "Si", "Si", "Si", "Si", "Si", "Si", "Si", "Si", "Si", "Si", "Ta", "Si", "Ta", "Si", "Ta", "Ta", "Ta", "Ta", "Ta", "Ta", "Ta", "Ta", "Si", "Sb", "Ta", "Sb", "Ta", "Ta", "Sb", "Sb", "Sb", "Sb", "Sb", "Sb", "Sb", "Ta", "Ta", "Ta", "Sb", "Sb", "Sb", "Ta", "Ta", "Ta", "Ta", "Ta", "Ta", "Ta", "Ta", "Ta", "Sb", "Sb", "Sb", "Ta", "Ta", "Ta", "Sb", "Sb", "Sb"], "cartesian_positions_angstrom": [[5.931, 4.82, -16.158], [-1.601, 6.666, -15.961], [-1.338, 2.967, -15.939], [0.669, 8.557, -15.726], [0.667, 5.045, -15.694], [-4.473, 4.869, -15.588], [2.709, 3.194, -15.349], [0.728, 0.8, -15.28], [2.812, 6.77, -14.947], [-2.5, 8.471, -14.056], [5.63, 6.552, -13.947], [-2.186, 4.648, -13.756], [-0.428, 9.815, -13.728], [0.37, 3.103, -13.573], [0.108, 6.671, -13.492], [-4.783, 6.77, -13.295], [1.993, 9.378, -13.244], [2.803, 4.759, -12.725], [3.996, 7.978, -12.605], [-2.278, 6.783, -12.214], [5.384, 4.74, -12.051], [0.159, 0.696, -11.986], [-1.513, 2.725, -11.758], [-3.853, 4.91, -11.695], [1.925, 7.204, -11.7], [0.258, 4.779, -11.667], [-0.415, 8.546, -11.425], [1.955, 2.73, -11.398], [3.81, 5.392, -9.963], [5.828, 6.778, -9.745], [-1.833, 6.955, -9.638], [-0.027, 10.645, -9.598], [1.857, 1.32, -9.529], [-3.786, 5.589, -9.491], [-0.033, 5.465, -9.461], [1.92, 6.757, -9.434], [3.846, 4.113, -7.874], [-1.912, 2.666, -7.754], [-3.791, 4.086, -7.688], [1.909, 2.741, -7.673], [-1.935, 8.205, -7.666], [1.96, 8.211, -7.629], [0.008, 9.503, -7.592], [-0.026, 4.034, -7.635], [1.939, 6.787, -5.758], [-1.932, 6.813, -5.765], [-1.94, 1.348, -5.791], [1.951, 1.368, -5.762], [-3.827, 5.434, -5.757], [0.009, 0.041, -5.731], [-0.012, 5.451, -5.759], [3.844, 5.405, -5.84], [-3.846, 4.08, -3.846], [0.0, 9.519, -3.846], [0.0, 4.08, -3.846], [3.846, 4.08, -3.846], [-1.923, 8.159, -3.846], [1.923, 2.72, -3.846], [1.923, 8.159, -3.846], [-1.923, 2.72, -3.846], [-1.923, 6.8, -1.923], [1.923, 1.36, -1.923], [1.923, 6.8, -1.923], [-1.923, 1.36, -1.923], [-7.693, 5.44, -1.923], [3.846, 5.44, -1.923], [-3.846, 5.44, -1.923], [0.0, 5.44, -1.923], [0.0, 9.519, 0.0], [3.846, 4.08, 0.0], [-3.846, 4.08, 0.0], [0.0, 4.08, 0.0], [1.923, 2.72, 0.0], [-1.923, 2.72, 0.0], [-1.923, 8.159, 0.0], [1.923, 8.159, 0.0], [1.923, 1.36, 1.923], [-1.923, 1.36, 1.923], [-1.923, 6.8, 1.923], [1.923, 6.8, 1.923], [3.846, 5.44, 1.923], [0.0, 5.44, 1.923], [-7.693, 5.44, 1.923], [-3.846, 5.44, 1.923], [3.846, 4.08, 3.846], [0.0, 4.08, 3.846], [0.0, 9.519, 3.846], [-3.846, 4.08, 3.846], [-1.923, 2.72, 3.846], [1.923, 8.159, 3.846], [1.923, 2.72, 3.846], [-1.923, 8.159, 3.846], [-1.948, 1.345, 5.748], [1.931, 6.833, 5.818], [1.941, 1.326, 5.739], [-1.936, 6.791, 5.752], [0.003, 5.468, 5.739], [-3.849, 5.396, 5.833], [3.828, 5.444, 5.765], [0.003, 0.007, 5.764], [-0.03, 3.996, 7.551], [-1.916, 8.207, 7.623], [1.916, 2.722, 7.607], [-1.969, 2.725, 7.638], [3.819, 4.054, 7.662], [0.029, 9.511, 7.684], [1.954, 8.137, 7.832], [-3.85, 4.128, 7.89], [-0.116, 5.279, 9.441], [-1.872, 6.81, 9.458], [5.718, 6.769, 9.498], [-7.491, 5.426, 9.574], [1.994, 1.512, 9.587], [3.874, 5.302, 9.637], [1.727, 6.63, 9.678], [-3.795, 5.576, 9.832], [4.567, 7.503, 11.444], [-0.149, 4.151, 11.51], [-1.576, 7.749, 11.58], [0.997, 9.903, 11.611], [2.206, 2.749, 11.618], [5.222, 4.592, 11.661], [-0.432, 1.391, 11.663], [0.857, 7.525, 11.815], [2.61, 5.448, 11.979], [-3.347, 5.451, 12.354], [2.924, 8.654, 13.076], [-5.723, 6.11, 13.355], [-1.92, 3.451, 13.32], [-3.432, 8.04, 13.422], [-0.835, 6.089, 13.478], [4.818, 6.111, 13.634], [-0.579, 9.668, 13.77], [1.018, 3.596, 13.797], [-0.371, 1.482, 14.2], [2.038, 6.185, 14.784], [-3.437, 5.448, 15.077], [1.743, 9.547, 15.519], [4.032, 4.372, 15.671], [-3.479, 2.528, 15.732], [2.361, 2.158, 15.712], [-1.581, 7.738, 15.736], [-0.997, 4.139, 15.918], [6.316, 5.815, 16.176], [-4.376, 5.907, 18.164], [3.127, 7.759, 18.276], [3.153, 4.166, 18.292], [-2.25, 4.072, 18.474], [5.378, 5.963, 18.679], [-2.237, 7.809, 18.592], [-0.08, 9.591, 19.009], [-0.12, 5.924, 19.008], [-0.086, 2.328, 19.037], [-5.189, 4.209, 20.245], [2.45, 5.969, 20.293], [2.53, 2.246, 20.204], [-2.804, 2.373, 20.722], [4.898, 4.104, 20.734], [-2.762, 5.963, 20.694], [-0.43, 4.119, 21.223], [-0.412, 0.539, 21.188], [-0.347, 7.765, 21.145], [2.201, 4.076, 22.36], [-5.53, 5.972, 22.451], [2.241, 7.804, 22.404], [-3.318, 4.225, 22.811], [4.386, 5.888, 22.842], [-3.305, 7.746, 22.896], [-1.182, 2.311, 23.28], [-1.023, 9.544, 23.177], [-1.036, 6.004, 23.188]]}, "structure_relaxed_in_r2scan": {"lattice_angstrom": [[7.693, 5.44, 0.0], [-7.693, 5.44, 0.0], [-2.506, 0.999, 41.429]], "species": ["Sb", "Sb", "Sb", "Ta", "Ta", "Sb", "Sb", "Ta", "Sb", "Ta", "Ta", "Ta", "Si", "Ta", "Ta", "Ta", "Ta", "Ta", "Si", "Si", "Si", "Ta", "Si", "Si", "Si", "Si", "Ta", "Si", "Si", "Si", "Si", "Si", "Si", "Si", "Si", "Si", "Si", "Si", "Si", "Si", "Si", "Si", "Si", "Si", "Si", "Si", "Si", "Si", "Si", "Si", "Si", "Si", "Si", "Si", "Si", "Si", "Si", "Si", "Si", "Si", "Si", "Si", "Si", "Si", "Si", "Si", "Si", "Si", "Si", "Si", "Si", "Si", "Si", "Si", "Si", "Si", "Si", "Si", "Si", "Si", "Si", "Si", "Si", "Si", "Si", "Si", "Si", "Si", "Si", "Si", "Si", "Si", "Si", "Si", "Si", "Si", "Si", "Si", "Si", "Si", "Si", "Si", "Si", "Si", "Si", "Si", "Si", "Si", "Si", "Si", "Si", "Si", "Si", "Si", "Si", "Si", "Si", "Si", "Si", "Si", "Si", "Si", "Ta", "Si", "Ta", "Si", "Ta", "Ta", "Ta", "Ta", "Ta", "Ta", "Ta", "Ta", "Si", "Sb", "Ta", "Sb", "Ta", "Ta", "Sb", "Sb", "Sb", "Sb", "Sb", "Sb", "Sb", "Ta", "Ta", "Ta", "Sb", "Sb", "Sb", "Ta", "Ta", "Ta", "Ta", "Ta", "Ta", "Ta", "Ta", "Ta", "Sb", "Sb", "Sb", "Ta", "Ta", "Ta", "Sb", "Sb", "Sb"], "cartesian_positions_angstrom": [[5.769, 4.922, -16.19], [-1.792, 6.74, -15.972], [-1.545, 3.02, -15.997], [0.429, 8.607, -15.682], [0.46, 5.026, -15.733], [-4.779, 4.904, -15.567], [2.561, 3.305, -15.284], [0.602, 1.04, -15.379], [2.543, 6.839, -14.973], [-2.613, 8.581, -14.039], [5.413, 6.685, -13.982], [-2.455, 4.735, -13.952], [-0.586, 10.087, -13.82], [0.149, 3.204, -13.53], [-0.077, 6.594, -13.515], [-4.963, 6.801, -13.287], [1.797, 9.399, -13.178], [2.689, 4.844, -12.736], [3.722, 7.879, -12.504], [-2.437, 6.767, -12.293], [5.232, 4.912, -12.087], [-0.069, 0.796, -11.903], [-1.786, 2.859, -11.815], [-3.957, 4.913, -11.746], [1.628, 7.183, -11.658], [0.225, 4.81, -11.595], [-0.644, 8.609, -11.607], [1.801, 2.805, -11.411], [3.816, 5.393, -9.928], [5.822, 6.782, -9.799], [-1.818, 7.046, -9.65], [0.007, 10.554, -9.633], [1.828, 1.315, -9.57], [-3.765, 5.626, -9.552], [-0.081, 5.482, -9.396], [1.914, 6.709, -9.419], [3.841, 4.099, -7.855], [-1.931, 2.646, -7.773], [-3.798, 4.103, -7.731], [1.902, 2.716, -7.687], [-1.948, 8.189, -7.629], [1.949, 8.218, -7.65], [-0.014, 9.505, -7.571], [-0.042, 4.008, -7.618], [1.924, 6.796, -5.767], [-1.945, 6.801, -5.746], [-1.961, 1.35, -5.792], [1.944, 1.366, -5.761], [-3.839, 5.422, -5.774], [-0.004, 0.048, -5.73], [-0.023, 5.447, -5.757], [3.824, 5.408, -5.841], [-3.846, 4.08, -3.846], [0.0, 9.519, -3.846], [0.0, 4.08, -3.846], [3.846, 4.08, -3.846], [-1.923, 8.159, -3.846], [1.923, 2.72, -3.846], [1.923, 8.159, -3.846], [-1.923, 2.72, -3.846], [-1.923, 6.8, -1.923], [1.923, 1.36, -1.923], [1.923, 6.8, -1.923], [-1.923, 1.36, -1.923], [-7.693, 5.44, -1.923], [3.846, 5.44, -1.923], [-3.846, 5.44, -1.923], [0.0, 5.44, -1.923], [0.0, 9.519, 0.0], [3.846, 4.08, 0.0], [-3.846, 4.08, 0.0], [0.0, 4.08, 0.0], [1.923, 2.72, 0.0], [-1.923, 2.72, 0.0], [-1.923, 8.159, 0.0], [1.923, 8.159, 0.0], [1.923, 1.36, 1.923], [-1.923, 1.36, 1.923], [-1.923, 6.8, 1.923], [1.923, 6.8, 1.923], [3.846, 5.44, 1.923], [0.0, 5.44, 1.923], [-7.693, 5.44, 1.923], [-3.846, 5.44, 1.923], [3.846, 4.08, 3.846], [0.0, 4.08, 3.846], [0.0, 9.519, 3.846], [-3.846, 4.08, 3.846], [-1.923, 2.72, 3.846], [1.923, 8.159, 3.846], [1.923, 2.72, 3.846], [-1.923, 8.159, 3.846], [-1.949, 1.346, 5.745], [1.929, 6.827, 5.81], [1.947, 1.338, 5.741], [-1.937, 6.79, 5.755], [0.001, 5.463, 5.745], [-3.85, 5.396, 5.842], [3.829, 5.442, 5.768], [0.013, 0.022, 5.748], [-0.029, 3.992, 7.558], [-1.905, 8.211, 7.627], [1.921, 2.713, 7.624], [-1.973, 2.723, 7.636], [3.825, 4.055, 7.668], [0.043, 9.517, 7.646], [1.957, 8.121, 7.822], [-3.857, 4.123, 7.895], [-0.147, 5.293, 9.438], [-1.905, 6.827, 9.468], [5.708, 6.743, 9.47], [-7.533, 5.429, 9.546], [1.958, 1.521, 9.628], [3.922, 5.23, 9.688], [1.664, 6.659, 9.677], [-3.812, 5.584, 9.852], [4.584, 7.48, 11.42], [-0.146, 4.117, 11.479], [-1.621, 7.733, 11.615], [0.976, 9.932, 11.575], [2.12, 2.89, 11.565], [5.099, 4.477, 11.655], [-0.368, 1.466, 11.613], [0.814, 7.569, 11.768], [2.545, 5.523, 11.928], [-3.325, 5.514, 12.303], [2.894, 8.675, 13.036], [-5.748, 6.128, 13.299], [-1.962, 3.458, 13.302], [-3.498, 8.06, 13.424], [-0.78, 6.122, 13.482], [4.798, 6.079, 13.588], [-0.619, 9.638, 13.729], [0.997, 3.624, 13.828], [-0.408, 1.493, 14.131], [2.078, 6.164, 14.789], [-3.464, 5.527, 15.097], [1.729, 9.565, 15.457], [4.07, 4.361, 15.655], [-3.452, 2.57, 15.649], [2.318, 2.16, 15.712], [-1.55, 7.742, 15.716], [-1.007, 4.188, 15.879], [6.349, 5.87, 16.146], [-4.303, 5.9, 18.186], [3.269, 7.757, 18.28], [3.246, 4.136, 18.295], [-2.136, 4.088, 18.497], [5.495, 5.91, 18.701], [-2.135, 7.787, 18.588], [0.027, 9.555, 18.94], [-0.003, 5.946, 18.953], [0.001, 2.315, 18.966], [-5.153, 4.173, 20.268], [2.503, 5.951, 20.316], [2.539, 2.245, 20.247], [-2.651, 2.354, 20.712], [5.026, 4.075, 20.726], [-2.636, 5.95, 20.686], [-0.162, 4.12, 21.157], [-0.168, 0.497, 21.128], [-0.132, 7.768, 21.135], [2.379, 4.066, 22.426], [-5.342, 5.948, 22.473], [2.404, 7.792, 22.438], [-3.147, 4.181, 22.777], [4.543, 5.901, 22.81], [-3.142, 7.719, 22.883], [-0.96, 2.299, 23.225], [-0.908, 9.552, 23.176], [-0.88, 5.96, 23.151]]}}], "notes_on_the_results": {"notes": ["in its cell the two crystals have mixed, so the interface isn't abrupt: the barrier there is that of the mixed layer found, and not of the contact's own crystal and face, and the interface energy includes the heat of that reaction, as far as this thin cell and short search let it go", "the search could add or remove atoms at the chemical potentials given, as if from a reservoir, and the interface energy includes what that gained; had the two crystals been their only source, with pure elements left over, the same cells would give 1.08 J/m², or less if those elements reacted in turn"]}, "run_times": ["structure search with the learned potential PET-MAD (171 atoms): 875 s on 16 vCPUs (AMD EPYC).", "r²SCAN relaxation in our DFT code (171 atoms): 483 s on 16 vCPUs (AMD EPYC).", "r²SCAN single point in our DFT code (171 atoms): 1,418 s on 16 vCPUs (AMD EPYC)."]}